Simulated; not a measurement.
{"formula": "MgCdO2", "space_group": "I-42d", "property": "dielectric response", "method": {"name": "r²SCAN perturbation theory, at 0 K", "program": "dft", "known_error": "In our tests against measurements, in r²SCAN, electronic permittivities of main-group and closed-shell compounds were typically 4% too high (65 crystals), and static ones under 20 were 4% off (85, mostly measured at room temperature)."}, "notes": ["The indices and the reflectance, at normal incidence, hold well below the gap and above the vibrations, and the polarisability is by Clausius and Mossotti's relation. A single permittivity is a mean over directions, and the single index and the reflectance follow from the mean electronic permittivity. The principal indices are listed lowest first, and the birefringence is their spread.", "Tensors have x along a and y in the plane of a and b, and a Born tensor is that of the atom at its site's listed position, with a row for each direction of the field.", "The listed frequencies are harmonic, at Γ and transverse, with each degenerate set given once. Stability away from Γ wasn't calculated.", "The static permittivity is for a cell that keeps its shape, so it leaves out any part from a piezoelectric strain.", "The remaining notes are on the crystal's structure and ground state.", "The gap of an oxide of Zn, Cd, In or tetravalent Sn in r²SCAN is often half the real one."], "caution": "The crystal's structure or ground state is in some doubt; see the notes after the results.", "structure": {"cell": {"a": 4.856, "c": 9.39}, "sites": [["Mg", "4a", 0, 0, 0], ["Cd", "4b", 0, 0, 0.5], ["O", "8d", 0.2089, 0.25, 0.125]], "relaxed_in": "r²SCAN", "starting_structure": "a calculated one from the Alexandria database"}, "values": {"static_permittivity": 7.74, "electronic_permittivity": 3.88, "ionic_permittivity": 3.86, "refractive_index": 1.97, "principal_refractive_indices": [1.968, 1.968, 1.971], "birefringence": 0.003, "reflectance_below_the_gap": 0.106, "electronic_polarisability_Å3_per_formula_unit": 6.47, "static_permittivity_tensor": [[7.42, 0, 0], [0, 7.42, 0], [0, 0, 8.37]], "electronic_permittivity_tensor": [[3.87, 0, 0], [0, 3.87, 0], [0, 0, 3.88]], "born_charges_e": [{"site": "Mg", "mean": 1.84, "tensor": [[1.87, 0.2, 0], [-0.2, 1.87, 0], [0, 0, 1.77]]}, {"site": "Cd", "mean": 2.18, "tensor": [[2.16, -0.18, 0], [0.18, 2.16, 0], [0, 0, 2.22]]}, {"site": "O", "mean": -2.01, "tensor": [[-2.04, 0, 0], [0, -1.99, 0.15], [0, 0.18, -1.99]]}], "infrared_active_frequencies_cm-1": [102, 161, 222, 323, 385, 394, 468, 537, 550], "permittivity_that_each_adds": [0.03, 0.5, 0.36, 0.15, 0.59, 0.79, 0.96, 0.29, 0.21], "other_optical_frequencies_cm-1": [120, 378, 463, 478, 494, 520], "highest_polar_longitudinal_frequency_cm-1": 624}, "ground_state": {"method": "r²SCAN", "program": "dft", "energy_above_hull_meV_per_atom": 111, "magnetic_order": "none"}, "notes_on_the_results": {"notes": ["Of the 3.86 that the ions add to the mean permittivity, 0.96 comes from the vibration at 468 cm⁻¹ (kinetic energy 58% O and 41% Mg), 0.79 from that at 394 cm⁻¹ (85% O and 13% Mg) and 0.59 from that at 385 cm⁻¹ (90% O). The lowest vibration that adds 0.1 or more is at 161 cm⁻¹ (41% Mg, 31% Cd and 29% O), and adds 0.50. The polar vibrations' mean frequency, weighted by what each adds and taken over inverse squares, is 299 cm⁻¹. That leaves out those under 161 cm⁻¹, which together add only 0.03.", "The lowest optical vibration's kinetic energy is 89% Cd, and the highest one's 68% O and 32% Mg.", "The remaining notes are on the crystal's structure and ground state.", "Another structure of this formula, one from OQMD in space group R-3m, lies 53 meV per atom below the crystal."]}, "run_times": {"this_property": ["r²SCAN DFPT Γ-point phonons, permittivity and Born charges with their ground state (8 atoms, 128 k-points, further k-points of its own for the field's response): 21 s on 16 vCPUs (Intel Xeon)."]}}